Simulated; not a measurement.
{"film": "amorphous InGaZnO₄", "defect": "two H in an oxygen vacancy", "series": "Pairs of H in oxygen vacancies in amorphous InGaZnO₄, from site to site", "method": "Plane-wave PAW DFT in our DFT code, at the one k-point (¼, ¼, ¼) and at the film's own fixed lattice. r²SCAN found the structures, with the middle of a smooth cutoff at 330 eV in the searches and then at 540 eV. HSE06, DD-PBE0 and HISS are single points at those structures, at 510 eV. DD-PBE0 has 1/ε∞ = 0.276 of exact exchange, by the film's calculated ε∞, and HISS is a double range-separated hybrid. An even number of electrons was relaxed without spin, and then tested for a lower magnetic state in r²SCAN, but in the hybrids only at saddles with a narrow gap. \"HSE06, relaxed\" is no single point, but has each structure converged again in HSE06. At each charge DFT relaxed starting structures about the site, and for a full shell that stayed there a learned potential proposed more. The lowest form at the site was taken, which needn't be the lowest in the cell. Where hops were searched, it then settled, step by step, into any lower minimum that it reaches with its electrons kept, either over less than 0.2 eV or, if that minimum is no hop away, by a way no higher than its lowest hop. Values are for the settled form unless they say otherwise. At charge 0 only forms with both H on metals were searched, and others may lie lower. At +2, which was searched less widely, the pair is H₂, or one H on metal with a hydroxyl near it. A formation energy has the Fermi level at the conduction edge, counts O from ½O₂ and H from ½H₂ at rest, and has Kumagai and Oba's correction for a charge's images. A level (q/q′) is the Fermi level at which those charges tie. Levels are counted from the same method's conduction edge in the perfect cell, with its atoms at rest, so a negative one is in the gap and a positive one in the band. That edge is at Γ, from a 2×2×2 mesh. Electrons that spread over more than a quarter of the atoms are the band's, and give no value. Atoms' shares and charges, lengths and harmonic wavenumbers are r²SCAN's. A free energy adds the ideal gas and three modes for each atom that comes or goes, and no other change in the film's vibrations or edges. To see whether the glass itself had relaxed, each full shell's form was undone, with any missing O put back in the best of up to 25 holes. A form one hop away wasn't, and may include such a gain. It's the end of one of the lowest few hops, and others may end lower. In, Ga and Zn count as bonded to O within 2.65, 2.35 and 2.5 Å, and to H within 2.45, 2.2 and 2.25. A bond to O is broken or made if it passes that by 0.15 Å on both sides. Coordinates are in Å from the O, the vacant site, the H or the middle of two H.", "film's_making": "The film is modelled by 8 cubic, periodic and stoichiometric cells of 168 atoms, with no surface and no hydrogen of their own. A learned potential cooled each from a melt, at 10 K/ps from 1,900 to 700 K, at no pressure. r²SCAN relaxed the cells to zero pressure, though a cube keeps a shear stress of about 1 GPa, and aged them: it put a vacancy (neutral, and +2) or a proton at each O, or a hydride beside each metal atom, relaxed, undid that and relaxed again, and kept any form that was over 0.04 eV lower with no O–O or metal–metal bond. A wider search can still find lower ones. A sputtered or ALD film isn't made so, and its structure may differ.", "known_errors": "At 34 sites r²SCAN's search was repeated with twice the effort and another seed. Of their 60 forms, 49 kept their energy within 0.05 eV. Seven came out lower, by up to 0.4 eV (about 30% of r²SCAN's gap), and four higher, by up to 0.75. Forms in five compositions were relaxed again in cells eight times as large, in r²SCAN at the lower cutoff and with no new search. Some bare vacancies then gave their electrons to the band, and fell by 0.4 to 1.5 eV (30% of r²SCAN's gap or more), so the small cell can hold forms that a film wouldn't. They were all three neutral ones whose filled level lay within 0.3 eV of the conduction edge, three of 13 from there to 0.7, and seven of nine at +1 within 0.6, but none of 13 deeper forms. With electrons kept at the defect, 39 levels moved by 0.05 eV (root mean square; 4% of that gap), and 81 formation energies by 0.06, but 20 others, in which more than five atoms move over 0.5 Å, by 0.18 (15%). At the same structures, 16 r²SCAN levels differed in VASP by 0.04 eV, and 40 formation energies by 0.07 (root mean squares; 3 and 5% of the gap). From each method's conduction edge, 29 levels lay on average 0.57 eV higher in r²SCAN than in the RPA with G₀W₀'s edge, and 0.40 higher in HSE06 (19 and 14% of G₀W₀'s gap). DD-PBE0's and HISS's differed from the RPA's by 2 and 5% of it (root mean squares), though their gaps are 17% wider.", "lab_check": "We found no measured thermodynamic level or formation energy of this defect in an amorphous film, so those and their trends with composition are unchecked. HSE06's gap of amorphous InGaZnO₄ is 21% under measured ones, and DD-PBE0's and HISS's are 8 to 9% over.", "cell": {"atoms": "In24 Ga24 Zn24 O96", "side_Å": 12.75, "film's_density_g/cm³": 5.84}, "site": "cell 6, site 119 (In3Zn), an O that was chosen at random, apart from its cell's others", "that_O_in_the_perfect_film": {"its_metals_(and_how_many_O_each_has)": "Zn at 1.91 Å (4 O), In at 2.16 Å (6 O), In at 2.16 Å (6 O), In at 2.29 Å (6 O)", "Bader_charge_e": -1.3, "electron's_potential_energy_over_the_mean_at_O_eV": 0.02, "atoms_within_3.5_Å_xyz": "O 0.00 0.00 0.00; Zn 0.26 -0.30 1.87; In -0.28 -1.47 -1.56; In -1.63 1.39 -0.31; In 1.66 1.57 -0.17; O 0.00 2.47 -1.16; O 1.85 0.92 1.79; O -1.52 0.22 -2.33; O -1.65 -2.49 -0.05; O 2.18 0.63 -2.00; Zn 0.30 1.22 -2.79; O 0.84 -2.16 2.05; O 1.31 -2.67 -0.98; O -1.49 2.40 1.56; Ga 2.11 -2.42 0.66; O -3.31 0.16 -0.39; O 3.24 -1.02 0.58; O -0.82 0.02 3.40"}, "cell's_gap_eV": {"r²SCAN": 1.39, "HSE06": 2.47, "DD-PBE0": 3.43, "HISS": 3.43, "HSE06, relaxed": 2.52}, "calculated_static_permittivity_in_the_correction": 13.1, "charges": [{"charge": "+2", "starting_structures": "31, of which 3 went to another place or bonding", "hydrogen_is": "one H on metal and a hydroxyl", "hydrogen": [{"nearest_O_Å": 2.615, "its_metals": "Zn at 1.65 Å (3 O), In at 2.16 Å (5 O), In at 2.43 Å (5 O)", "other_H_Å": 3.511, "Bader_charge_e": -0.49}, {"nearest_O_Å": 0.999, "next_O_Å": 1.59, "between_those_O_Å": 2.57, "nearest_O's_metals": "In at 2.05 Å (5 O), In at 2.15 Å (6 O)", "other_H_Å": 3.511, "Bader_charge_e": 0.62}], "from_the_chosen_site_Å": 1.72, "film's_change": {"furthest_move": "O by 1.31 Å", "move_over_0.5_Å": "1 O", "bonds_broken": "2 Ga–O"}, "atoms_within_3.5_Å_xyz": "O -1.16 -0.11 -0.09; H 1.56 -0.20 -0.77; H -1.56 0.20 0.77; In -0.22 1.44 -1.04; Zn 1.70 -0.30 0.87; O 0.09 2.45 0.77; O 0.73 0.01 2.48; O -0.15 0.08 -2.73; O -0.08 -2.69 -0.86; In -2.08 -2.05 -0.24; Ga 0.34 1.79 2.47; In 1.16 -1.60 -2.36; O -2.40 0.36 2.12; Zn 0.63 -3.07 0.93; O -1.21 -2.54 1.73; O 1.48 2.33 -1.90; O 2.35 -2.14 1.19", "H's_wavenumbers_cm⁻¹": [3015, 1458, 1269, 902, 794, 720], "formation_energy_eV": {"r²SCAN": 2.43, "HSE06": 2.57, "DD-PBE0": 3.37, "HISS": 3.43, "HSE06, relaxed": 2.61}, "of_which_the_images'_correction_in_r²SCAN_eV": 0.4, "to_add_for_a_free_energy_eV": {"for its O, against 0.2 bar of O₂": {"100 °C": -0.39}, "for its H, against 0.05 bar of H₂": {"100 °C": 0.74}, "note": "Those two gases can't be in equilibrium together. In H₂, water sets a far lower potential for O, which wasn't calculated."}}, {"charge": "+1", "starting_structures": "2, of which 1 gave electrons to the conduction band", "hydrogen_is": "two H on metals", "hydrogen": [{"nearest_O_Å": 2.513, "its_metals": "Zn at 1.65 Å (3 O), In at 2.02 Å (5 O)", "other_H_Å": 1.905, "Bader_charge_e": -0.25}, {"nearest_O_Å": 2.59, "its_metals": "Zn at 1.75 Å (3 O), In at 2.13 Å (5 O)", "other_H_Å": 1.905, "Bader_charge_e": -0.33}], "from_the_chosen_site_Å": 0.66, "film's_change": {"furthest_move": "O by 0.27 Å"}, "formation_energy_eV": {"r²SCAN": 5.43, "HSE06": 5.72, "DD-PBE0": 6.18, "HISS": 6.49}, "of_which_the_images'_correction_in_r²SCAN_eV": 0.11}, {"charge": "0", "starting_structures": "36", "hydrogen_is": "two H on metals", "hydrogen": [{"nearest_O_Å": 2.587, "its_metals": "Zn at 1.60 Å (3 O), In at 1.90 Å (5 O)", "other_H_Å": 2.314, "Bader_charge_e": -0.44}, {"nearest_O_Å": 2.582, "its_metals": "In at 1.89 Å (5 O), In at 2.01 Å (4 O)", "other_H_Å": 2.314, "Bader_charge_e": -0.5}], "from_the_chosen_site_Å": 0.44, "film's_change": {"furthest_move": "In by 0.33 Å"}, "H's_wavenumbers_cm⁻¹": [1765, 1416, 973, 937, 785, 579], "formation_energy_eV": {"r²SCAN": 4.26, "HSE06": 4.13, "DD-PBE0": 4.14, "HISS": 4.38, "HSE06, relaxed": 4.1}, "to_add_for_a_free_energy_eV": {"for its O, against 0.2 bar of O₂": {"100 °C": -0.39}, "for its H, against 0.05 bar of H₂": {"100 °C": 0.63, "250 °C": 0.87}, "note": "Those two gases can't be in equilibrium together. In H₂, water sets a far lower potential for O, which wasn't calculated."}}], "level_(+2/0)_from_the_conduction_edge_eV": {"r²SCAN": 0.91, "HSE06": 0.78, "DD-PBE0": 0.39, "HISS": 0.47, "HSE06, relaxed": 0.75}, "stable_charge_at_the_conduction_edge,_before_any_hop": {"r²SCAN": "+2", "HSE06": "+2", "DD-PBE0": "+2", "HISS": "+2", "HSE06, relaxed": "+2"}, "those_methods_agree_on_it": true, "formation_energy_of_this_site's_vacancy_with_no_H,_before_any_settling_elsewhere,_by_charge_eV": {"+2": {"r²SCAN": 4.41, "HSE06": 4.59, "DD-PBE0": 5.45, "HISS": 5.71, "HSE06, relaxed": 4.62}, "0": {"r²SCAN": 3.89, "HSE06": 3.65, "DD-PBE0": 3.72, "HISS": 4.14, "HSE06, relaxed": 3.64}}, "energy_of_filling_it_from_H₂,_for_each_H,_with_electrons_at_the_conduction_edge_eV": {"from charge 0 to 0": {"r²SCAN": 0.19, "HSE06": 0.24, "DD-PBE0": 0.21, "HISS": 0.12, "HSE06, relaxed": 0.23}, "from charge +2 to 0": {"r²SCAN": -0.07, "HSE06": -0.23, "DD-PBE0": -0.65, "HISS": -0.66, "HSE06, relaxed": -0.26}}, "repeats": [{"method": "Exact exchange with RPA correlation in our DFT code, on r²SCAN's orbitals, with a screening cutoff of 200 eV and at the same k-point and structures. The program warns of so coarse a mesh, but in one InGaZnO₄ cell a 2×2×2 one moved a level and two barriers by under 0.01 eV (about 1% of a barrier). The gap and the edge are G₀W₀'s, on r²SCAN, with a 2×2×2 mesh and a screening cutoff of 100 eV, and the images' correction is r²SCAN's.", "cell's_gap_eV": 2.82, "level_(+2/0)_from_the_conduction_edge_eV": 0.32}], "notes": ["At charge +1, relaxing in HSE06 led to another structure, with a move of 2.3 Å, so that has no value."], "note_on_the_runs": "A run of rough relaxations has up to four, with the time of all and the steps of the longest.", "run_times": ["rough r²SCAN relaxations of a search, in our DFT code, 21 runs (168 to 169 atoms): 43 to 481 s each on 8 vCPUs (AMD EPYC).", "relaxations with a learned potential, and not DFT, 2 runs (169 atoms): 6 s each on one shared H100.", "r²SCAN relaxation and single point, in our DFT code, 3 runs (169 atoms): 221 to 351 s each on 8 vCPUs (AMD EPYC).", "single points in HSE06, DD-PBE0, HISS, with the search for lower states, in our DFT code, 4 runs (168 to 169 atoms): 39 to 141 s each on one H200.", "HSE06 relaxation and single point, in our DFT code, 4 runs (168 to 169 atoms): 20 to 72 s each on one H200.", "r²SCAN force constants by finite differences, in our DFT code, 3 runs (168 to 169 atoms): 231 to 528 s each on 8 vCPUs (AMD EPYC).", "the molecule O₂ in each method, in our DFT code (2 atoms): 231 s on 8 vCPUs (AMD EPYC).", "the molecule H₂ in each method, in our DFT code (2 atoms): 114 s on 8 vCPUs (AMD EPYC).", "single point with r²SCAN, then GW, in our DFT code (168 atoms): 92 s on one H200.", "single point with r²SCAN, then the RPA, in our DFT code, 2 runs (169 atoms): 86 to 92 s each on one H200.", "rough r²SCAN relaxations of a search, in our DFT code (168 atoms): 53 s on 4 vCPUs (AMD EPYC).", "r²SCAN relaxation and single point, in our DFT code (168 atoms): 17 s on one H100.", "single points in r²SCAN, HSE06, DD-PBE0, HISS, with the search for lower states, in our DFT code (168 atoms): 146 s on one H100.", "single points in HSE06, with the search for lower states, in our DFT code (168 atoms): 40 s on one H100."]}